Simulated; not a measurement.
{"formula": "BaCr5S8", "space_group": "C2/m", "property": "orbital make-up of the electronic states", "method": {"name": "r²SCAN, with Löwdin's projections of the states", "program": "our DFT code", "known_error": "In our tests on 61 crystals, our DFT code and VASP agreed within 0.05 eV on a centre and 1 point on a share nine times in ten, but another choice of orbitals often changes a share by 10 to 60% of itself, and typically moves a centre by 0.1 eV, or by 0.3 for an early metal's d and 0.7 for a metal's p."}, "notes": ["Our DFT code projects the states on free atoms' orbitals, made orthogonal by Löwdin's method, and our own script averages over energy, so counts and shares are approximate.", "A shell's centre is the mean energy of the middle 80% of its filled states, over all its element's atoms, and its marks are the means around their 10% and 90% points. Its count includes its share of the bonds, so a formally empty shell has one too.", "Energies are from the Fermi level, and states are counted down to −17 eV. A shell may have gaps between its marks, so its centre is a mean and needn't be a level. Weight in a distant band can pull a mark far out, and the centre too.", "Densities of states are of both spins, and are converged to about 5%, except beside narrow peaks and in dips. Those at the Fermi level are averaged over about 0.1 eV, so beside a steep edge they take in its tail.", "The rest of the states lies in shells that aren't named, such as most elements' outer s, or in no orbital, as between the atoms. Most metals' empty p shells aren't projected on, so their neighbours' counts and shares take in part of that weight.", "The empty d shell of Ba is projected on for the shares, and not for the counts.", "The d shell of Ba is wide enough to take in part of the neighbours' states, so its weight at the Fermi level can be too high.", "These states are calculated without spin–orbit coupling, which would split Ba 5p.", "The remaining notes are on the crystal's structure and ground state.", "Without a U, r²SCAN can turn an insulating sulfide or selenide with moments into a metal, as r²SCAN did GaV₄S₈ in our tests, though most such metals had no gap in HSE06 either.", "r²SCAN can give a metal moments that are too large, or that the real one lacks, and can choose the wrong order.", "r²SCAN's large moments on Cr made several metals' volumes over 5% too large in our tests.", "r²SCAN puts the magnetic metals Cr, Fe and Co too low in energy beside many of their compounds, so this crystal's energy above the hull may be too high."], "caution": "The crystal's structure or ground state is in some doubt; see the notes after the results.", "values": {"filled_shells": {"Ba 5p": {"electrons_per_atom": 6.0, "centre_eV": -14.52, "lower_mark_eV": -15.4, "upper_mark_eV": -13.5}, "Cr 3d": {"electrons_per_atom": 4.7, "centre_eV": -3.22, "lower_mark_eV": -6.4, "upper_mark_eV": -1.7}, "S 3p": {"electrons_per_atom": 4.8, "centre_eV": -4.24, "lower_mark_eV": -6.2, "upper_mark_eV": -2.1}}, "states_at_the_fermi_level_per_eV_per_atom": 0.55, "mean_states_per_eV_per_atom_in_ranges_from_the_fermi_level": {"−1.5 to 0 eV": 0.096, "−0.3 to 0 eV": 0.22, "0 to 0.3 eV": 0.35, "0 to 1.5 eV": 0.59}, "shares_at_the_fermi_level_percent": {"Cr 3d": 63, "S 3p": 27, "Ba 5d": 2, "the rest": 8}, "states_at_the_fermi_level_per_eV_per_atom_of_its_element": {"Ba 5d": 0.19, "Cr 3d": 0.98, "S 3p": 0.26}}, "structure": {"cell": {"a": 17.494, "b": 3.574, "c": 8.576, "beta": 105.42}, "sites": [["Ba", "2a", 0, 0, 0], ["Cr", "2d", 0, 0.5, 0.5], ["Cr", "4i", 0.1568, 0, 0.4711], ["Cr", "4i", 0.2056, 0, 0.8384], ["S", "4i", 0.0739, 0, 0.653], ["S", "4i", 0.2642, 0, 0.3445], ["S", "4i", 0.3359, 0, 0.0136], ["S", "4i", 0.4182, 0, 0.6856]], "relaxed_in": "r²SCAN", "starting_structure": "a calculated one from the Alexandria database"}, "ground_state": {"method": "r²SCAN", "program": "our DFT code", "energy_above_hull_meV_per_atom": 23, "magnetic_order": "antiferromagnetic", "kind_of_order_is_decided_in_this_method": false}, "notes_on_the_results": {"notes": ["Within 1.5 eV of the Fermi level the density of states, per eV and atom and averaged over about 0.1 eV, is highest (0.88) at +1.00 eV. Unaveraged, it is under 0.002, as in a gap or a very light band, from about −1.02 to −0.17 eV.", "The remaining notes are on the crystal's structure and ground state.", "The magnetic order is undecided, since the lowest states are too close to rank with confidence.", "The ground state's Fermi level lies about 0.1 eV above a gap of about 0.9 eV, with 2 electrons between them for every 28 atoms."]}, "run_times": {"this_property": ["Our DFT code, r²SCAN single point with density of states, 2 runs (28 atoms, 10×10×10 k-mesh, 19×19×19 k-mesh for the density of states, spin-polarised): 9.7 to 11 min each on 32 vCPUs (AMD EPYC).", "Of these, the runs added for the analysis of the shells (methods run: r²SCAN) used 5.6 vCPU-hours.", "Of these, the runs added for the analysis of the Fermi level (methods run: r²SCAN) used 5.2 vCPU-hours.", "A calculation may also rest on runs that weren't added for it."]}}